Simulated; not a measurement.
{"formula": "Ba(ClO3)2", "space_group": "Fdd2", "property": "refractive index and optical absorption", "method": {"name": "r²SCAN by independent particles, moved to HSE06's gap, without excitons, local fields, phonons or spin–orbit coupling", "program": "dft", "known_error": "In our tests on 54 crystals with direct gaps over 1.2 eV, it missed the refractive index measured below the gap by 3% on average, while Abbe numbers were about a quarter too high, and absorption near the edge was often only half the measured."}, "notes": ["The onsets share the error of HSE06's gap. In our tests on 19 crystals other than halides to which it gave over 6 eV, HSE06 missed the measured gap, mostly an edge of absorption, by 0.65 eV on average, and was usually too narrow.", "Coordinates of k are in the reciprocal axes of the conventional cell.", "The remaining notes are on the crystal's structure and ground state.", "The gap in r²SCAN is typically 20 to 30% too narrow, by our tests."], "values": {"refractive_index_at_long_wavelengths": 1.64, "electronic_permittivity": 2.7, "refractive_index_at_589_nm": 1.66, "refractive_index_at_589_nm_by_polarisation": {"along a": 1.68, "along b": 1.69, "along c": 1.61}, "birefringence_at_long_wavelengths": 0.083, "birefringence_at_589_nm": 0.088, "abbe_number": 56, "onset_of_direct_absorption_at_1_per_μm_eV": 7.24, "onset_above_band_gap_eV": 0.11, "onset_of_direct_absorption_at_10_per_μm_eV": 7.28, "direct_absorption_at_589_nm_per_μm": 0, "efficiency_of_an_ideal_solar_cell_0.5_μm_thick_by_direct_absorption_percent": 0.0}, "structure": {"cell": {"a": 11.821, "b": 13.448, "c": 7.692}, "sites": [["Ba", "8a", 0, 0, 0], ["Cl", "16b", 0.0504, 0.2304, 0.6898], ["O", "16b", 0.0224, 0.3575, 0.2329], ["O", "16b", 0.0331, 0.1922, 0.1303], ["O", "16b", 0.1194, 0.2032, 0.5374]], "relaxed_in": "r²SCAN", "starting_structure": "a calculated one from the Materials Project"}, "ground_state": {"method": "r²SCAN", "program": "dft", "energy_above_hull_meV_per_atom": 131, "magnetic_order": "none"}, "notes_on_the_results": {"notes": ["Every transition is moved up by 1.26 eV, which makes the least direct gap 7.24 eV, as in HSE06. The band gap in HSE06 is 7.13 eV, and without phonons nothing is absorbed between the two.", "The transition across r²SCAN's least direct gap, at the zone-boundary point k = (1, 0, 0), is weak: its Kane energy 2|p|²/m is 0.72 eV, as a mean over polarisations (0.00 along a, 1.9 along b and 0.29 along c). Several states lie at each end, and the Kane energy is summed over those at one end. The first transition at that point whose mean Kane energy is 1 eV or more lies 0.31 eV higher. But absorption is strong just above that gap, so the transition across the least direct gap doesn't describe the edge.", "The polarisations' onsets lie close together: their spread, from where one reaches 1 per μm to where all do, is 0.04 eV.", "Up to 14 eV, the mean ε₂, smoothed, has peaks of 3.1 at 8.2 eV and 4.3 at 10.7 eV."]}, "run_times": {"this_property": ["HSE06 single point with band energies (18 atoms, 3×3×3 k-mesh, bands at 5 k-points): 30 s on 16 vCPUs (AMD EPYC).", "r²SCAN single point with independent-particle optics, 2 runs (18 atoms, 4×4×4 k-mesh): 39 s (1 k-point for the optics, 52 empty bands) and 11 min (77 empty bands) on 4 vCPUs (AMD EPYC).", "Together these used 56 vCPU-minutes."]}}